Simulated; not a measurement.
{"formula": "MgPdPt3", "space_group": "P2_1/m", "property": "Bader charges", "method": {"name": "r²SCAN, with Bader's analysis of the density", "program": "our DFT code", "known_error": "In our tests on over 100 crystals, our DFT code's and VASP's mean charges of an element differed by 0.01 e in the median, and by about 0.3 e at most, in perchlorates, where our DFT code's match a calculation with all the electrons."}, "notes": ["A Bader charge is not an oxidation state: in a salt it's usually smaller, and in an alloy it also counts how the atoms share the space.", "Our own script averages the atoms' charges, and gives any maximum of the density on a bond between two like atoms of a non-metal or metalloid to those atoms.", "Electrons between the atoms, as in an electride, count as an atom's unless the density has a maximum there.", "The values leave out spin–orbit coupling."], "structure": {"cell": {"a": 6.178, "b": 3.961, "c": 6.244, "beta": 90.65}, "sites": [["Mg", "2e", 0.2464, 0.25, 0.25], ["Pd", "2e", 0.0527, 0.25, 0.8533], ["Pt", "2e", 0.4484, 0.25, 0.6463], ["Pt", "2e", 0.643, 0.25, 0.0546], ["Pt", "2e", 0.8537, 0.25, 0.4494]], "relaxed_in": "r²SCAN", "starting_structure": "a calculated one from the Alexandria database"}, "values": {"mean_charges_e": {"Mg": 1.64, "Pd": -0.25, "Pt": -0.46}, "mean_basin_volumes_Å3": {"Mg": 5.0, "Pd": 16.4, "Pt": 18.3}}, "ground_state": {"method": "r²SCAN", "program": "our DFT code", "energy_above_hull_meV_per_atom": 71, "magnetic_order": "none"}, "run_times": {"this_property": ["Our DFT code, r²SCAN single point with Bader charges (10 atoms, 560 k-points): 15 s on 16 vCPUs (AMD EPYC)."]}}